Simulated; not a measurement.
{"formula": "CaTcO4", "space_group": "I4_1/a", "property": "refractive index and optical absorption", "method": {"name": "r²SCAN by independent particles, moved to HSE06's gap, without excitons, local fields, phonons or spin–orbit coupling", "program": "dft", "known_error": "We have no test on magnets, and in our tests on 54 other crystals with direct gaps over 1.2 eV, it missed the refractive index measured below the gap by 3% on average."}, "notes": ["The onsets share the error of HSE06's gap. In our one test on a magnet of a 4d or 5d metal HSE06's gap was about 2 eV wider than the measured one, and in 44 magnetic insulators of 3d metals it missed by 0.7 eV on average.", "Coordinates of k are in the reciprocal axes of the conventional cell.", "The remaining notes are on the crystal's structure and ground state.", "r²SCAN can choose the wrong magnetic order, or give one to a crystal that really has none."], "caution": "Some of these results are doubtful; see the notes after them.", "values": {"refractive_index_at_long_wavelengths": 2.18, "electronic_permittivity": 4.73, "refractive_index_at_589_nm": 2.13, "refractive_index_at_589_nm_by_polarisation": {"across c": 2.11, "along c": 2.17}, "birefringence_at_long_wavelengths": 0.075, "birefringence_at_589_nm": 0.056, "abbe_number": null, "onset_of_direct_absorption_at_1_per_μm_eV": 2.02, "onset_above_band_gap_eV": 0.27, "onset_of_direct_absorption_at_10_per_μm_eV": 2.83, "direct_absorption_at_589_nm_per_μm": 6.6, "efficiency_of_an_ideal_solar_cell_0.5_μm_thick_by_direct_absorption_percent": 13.2}, "structure": {"origin_choice": 2, "cell": {"a": 5.207, "c": 11.466}, "sites": [["Ca", "4a", 0, 0.25, 0.125], ["Tc", "4b", 0, 0.25, 0.625], ["O", "16f", 0.1525, -0.0007, 0.2959]], "relaxed_in": "r²SCAN", "starting_structure": "a calculated one from the Open Quantum Materials Database"}, "ground_state": {"method": "r²SCAN", "program": "dft", "energy_above_hull_meV_per_atom": 0, "magnetic_order": "antiferromagnetic"}, "notes_on_the_results": {"notes": ["Every transition is moved up by 1.39 eV, which makes the least direct gap 2.02 eV, as in HSE06. The band gap in HSE06 is 1.76 eV, and without phonons nothing is absorbed between the two.", "The transition across r²SCAN's least direct gap, at a point near k = (0.07, 0, 0.67), is forbidden or nearly so: its Kane energy 2|p|²/m is under 0.01 eV. No transition at that point up to 3.0 eV higher has a mean Kane energy of 1 eV.", "Up to 9 eV, the mean ε₂, smoothed by 0.1 eV, has 5 peaks, of which the lowest in energy and the most prominent are 1.8 at 2.9 eV, 5.3 at 5.4 eV, 4.1 at 6.8 eV and 7.1 at 8.7 eV.", "Light of 589 nm lies above the direct gap, so the index there is the real part of a complex one, which we haven't tested and which can change fast with the wavelength. The mean index doesn't rise from 656 nm to 486, where it is 2.35 and 2.26, so it has no Abbe number.", "Sunlight (AM1.5G) offers 20.9 mA/cm² above the band gap of 1.76 eV, of which a film 500 nm thick on a mirror, with no reflection at its front, absorbs 10.0 by direct transitions. With only the radiative loss of a perfect absorber with that gap, a film's efficiency would be 13.2%. That is as uncertain as the absorption near the edge.", "The shift exceeds the gap that it corrects, so the strength of the absorption near the edge is uncertain. Where that absorption is strong, the index is uncertain too, even at long wavelengths. In a magnet one shift for all transitions is crude, and those within an ion's own shell, which colour many such crystals, are missing.", "HSE06 can hold up moments and open a false gap in a compound of a 4d or 5d metal that is really a metal, as many ruthenates and molybdates are.", "The remaining notes are on the crystal's structure and ground state.", "Without a U, the gap in r²SCAN of a compound with moments on an open d shell can be several times too narrow."]}, "run_times": {"this_property": ["HSE06 single point with band energies (12 atoms, 4×4×4 k-mesh, bands at 3 k-points, spin-polarised): 44 s on 16 vCPUs (Intel Xeon).", "r²SCAN single point with independent-particle optics (12 atoms, 245 k-points, 104 bands, k·p interpolation between the k-points, spin-polarised): 2.1 min on 4 vCPUs (Intel Xeon).", "r²SCAN single point with independent-particle optics (12 atoms, 245 k-points, 1 k-point for the optics, 36 empty bands, spin-polarised): 77 s on 4 vCPUs (Intel Xeon).", "Together these used 25 vCPU-minutes."]}}